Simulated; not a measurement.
{"formula": "RuIr3Cu2B3", "space_group": "Amm2", "property": "plasma frequency and Fermi velocity", "method": {"name": "r²SCAN", "program": "The DFT code and BoltzTraP2 26.3.1", "known_error": "In our tests on 28 metals, its plasma frequencies missed the measured ones by 13% in the median and were mostly too high, most of all in the magnets Fe and FeSn, at 1.7 and 2.6 times the measured."}, "notes": ["BoltzTraP2 interpolated the bands from 356 irreducible k-points. The sums over the Fermi surface are at 300 K, without spin–orbit coupling. The plasma frequency is Drude's, unscreened. All electrons are taken to have one mean free path λ, which isn't calculated. Correlations that make electrons heavier are left out.", "These are the figures of the magnetic order that is given, and can change much with that order."], "caution": "The crystal's structure or ground state is in some doubt; see the notes after the results.", "structure": {"cell": {"a": 2.811, "b": 2.823, "c": 25.291}, "sites": [["Ru", "2a", 0, 0, 0], ["Ir", "2a", 0, 0, 0.3997], ["Ir", "2b", 0.5, 0, 0.0999], ["Ir", "2b", 0.5, 0, 0.7001], ["Cu", "2a", 0, 0, 0.2715], ["Cu", "2b", 0.5, 0, 0.8276], ["B", "2a", 0, 0, 0.164], ["B", "2b", 0.5, 0, 0.5371], ["B", "2b", 0.5, 0, 0.9335]], "relaxed_in": "r²SCAN", "starting_structure": "a calculated one, made by putting other elements into a structure from the Materials Project or the Crystallography Open Database and relaxing it with the learned potential PET-OMat"}, "values": {"plasma_frequency_eV": 4.92, "rms_fermi_velocity_1e5_m_per_s": 5.02, "resistivity_times_mean_free_path_1e-16_ohm_m2": 11.4, "lowest_plasma_frequency_eV": 2.33, "highest_plasma_frequency_eV": 5.8, "resistivity_times_mean_free_path_along_best_axis_1e-16_ohm_m2": 8.17, "resistivity_times_mean_free_path_along_worst_axis_1e-16_ohm_m2": 45.3, "spin_polarisation_of_current_percent": 5}, "ground_state": {"method": "r²SCAN", "program": "dft", "energy_above_hull_meV_per_atom": 19, "magnetic_order": "ferromagnetic", "kind_of_order_is_decided_in_this_method": false}, "notes_on_the_results": {"notes": ["The plasma frequency is 5.80 eV along b, 5.79 along a and 2.33 along c, with a root mean square of 4.92.", "The resistivity times λ is 8.17 × 10⁻¹⁶ Ω m² along b, 8.38 along a and 45.3 along c, with a harmonic mean of 11.4.", "The mean plasma frequency is 3.57 eV for the majority spin and 3.39 eV for the minority spin, which add in squares. In these sums the two spins have 0.19 and 0.22 states per eV and atom, with root-mean-square velocities of 5.34 and 4.72 × 10⁵ m/s. With one relaxation time, the current's spin polarisation is 5%, in favour of the majority spin.", "The remaining notes are on the crystal's structure and ground state.", "The magnetic order is undecided, since the lowest states are too close to rank with confidence. DFT often gives a metal weak moments that the real one lacks, so this one's may not be real.", "The moments vanish in a run with spin–orbit coupling, so the magnetic order that is given may exist only without it."]}, "run_times": {"this_property": ["r²SCAN single point with band energies, 3 runs (9 atoms, 864 k-points, spin-polarised): from 30 s (bands at 156 k-points) to 44 s (bands at 320 k-points) on 16 vCPUs (AMD EPYC), summing to 1.9 min.", "BoltzTraP2, band interpolation and Boltzmann transport, 2 runs (9 atoms, 16 bands): 10 s (156 irreducible k-points) and 10 s (356 irreducible k-points) on 4 vCPUs (AMD EPYC).", "Together these used 31 vCPU-minutes."]}}